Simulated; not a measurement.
{"formula": "Sc2S", "space_group": "P6_3/mmc", "property": "optical response and colour of a metal", "method": {"name": "r²SCAN", "program": "dft", "known_error": "In our tests on 21 metals, its reflectance near 633 nm missed the measured one by 4 percentage points in the median, but by 19 to 28 in copper, TiN and AuAl₂, and in an earlier test by 38 in VN."}, "notes": ["The spectrum is that of independent particles, without local fields or spin–orbit coupling. The free electrons' damping isn't calculated, but taken as 0.1 eV. The transitions between bands are smeared by 0.1 eV, and their lifetimes, which would smooth peaks and dips, are left out.", "A reflectance is a flat surface's at normal incidence, and the colour is that of its mirror reflection in daylight. They and ε are means over polarisations. The film is free-standing and has that mean ε, and the sunlight is AM1.5G. The sphere is far smaller than the wavelength, and a value for a range is a mean over photon energy. The dip is the lowest clear local minimum from 390 to 750 nm, and its place is only rough.", "These are the figures of the magnetic order that is given, and can change much with that order. The plasma energy and colour can be far off if the moments are false.", "The lowest plasmon is taken as the first energy at which ε₁ rises through zero with an ε₂ under 2, or under 5 if that zero is sharp. The strongest peak of energy loss can lie far higher. Over 8 eV ε₁ often grazes zero, so the plasmon can be many eV wide, and another zero could have counted. Its energy hasn't been tested against measurement.", "The remaining notes are on the crystal's structure and ground state.", "r²SCAN can give a metal moments that are too large, or that the real one lacks, and can choose the wrong order."], "caution": "The crystal's structure or ground state is in some doubt; see the notes after the results.", "structure": {"cell": {"a": 3.468, "c": 11.944}, "sites": [["Sc", "4f", "1/3", "2/3", 0.1072], ["S", "2b", 0, 0, 0.25]], "relaxed_in": "r²SCAN", "starting_structure": "a calculated one from the Alexandria database"}, "values": {"unscreened_plasma_energy_of_free_electrons_eV": 2.31, "polarisation_of_plasmon_and_onset": "none, as they are those of the mean ε", "lowest_plasmon_eV": 16.61, "interband_onset_eV": null, "reflectance_percent": {"450 nm": 26, "550 nm": 39, "633 nm": 41, "650 nm": 41}, "permittivity_at_633_nm": {"ε1": 2.9, "ε2": 11}, "dip_in_reflectance": {"wavelength_nm": 440, "reflectance_percent": 25}, "interband_ε2": {"0.5 eV": 8.6, "0.75 eV": 9.1, "1 eV": 18, "1.25 eV": 18, "1.5 eV": 16, "2 eV": 11, "3 eV": 5.7, "5 eV": 7.3}, "colour_CIELAB": {"L*": 68, "a*": -2, "b*": 15, "C*": 15}, "sunlight_absorbed_by_an_opaque_piece_percent": 60, "daylight_through_a_10_nm_film_percent": 43, "width_of_hyperbolic_range_eV": 0.0, "absorption_of_a_small_sphere_in_water_um2_per_um3": {"400 to 700 nm": 20, "700 to 1350 nm": 6.9}, "mean_interband_ε2_from_800_to_2500_nm": 15}, "ground_state": {"method": "r²SCAN", "program": "dft", "energy_above_hull_meV_per_atom": 70, "magnetic_order": "ferromagnetic", "kind_of_order_is_decided_in_this_method": false}, "notes_on_the_results": {"notes": ["The mean ε₁ first rises through zero at 0.50 eV, but with an ε₂ of 13 that is too damped to count as a plasmon. The lowest zero that is sharp, or has little loss, is the plasmon at 16.61 eV.", "Up to 8 eV, the mean ε₂ of the transitions between bands has local peaks of 18 at 1.3 eV and 8.0 at 4.2 eV. It is already over 1 at 0.3 eV, the lowest energy that is looked at, so no onset is given. A clear window, in which it stays under 1 just above the plasmon, is looked for only where the plasmon lies under 5 eV.", "At 633 nm, by axis, ε is 4.5 + 11i across c and −0.12 + 11i along c. Depending on the polarisation, it reflects 39% across c and 44% along c, a contrast of 6 points by the unrounded values.", "Between 0.5 and 5 eV, a small sphere of it in water absorbs with its most prominent peak at 2.56 eV, where its cross-section for each volume is 27 μm² per μm³ and ε is 0.21 + 5.9i for the polarisation that absorbs most. By 5 eV that cross-section has risen further, to 51. The sphere's plasmon needs ε₁ near −3.5 and a small ε₂.", "From 5.43 eV to 6.53 eV, ε₁ is negative for one polarisation and positive for another, and that is the widest of several such stretches. But to count as hyperbolic it has to be larger in size than ε₂ in both, and no such range is 0.05 eV wide. Within that stretch it comes nearest at 5.86 eV, where ε is 0.92 + 5.8i across c and −1.1 + 7.4i along c.", "The remaining notes are on the crystal's structure and ground state.", "Another structure of this formula, one from OQMD in space group P4/nmm, lies 50 meV per atom below the crystal.", "The magnetic order is undecided, since the lowest states are too close to rank with confidence."]}, "run_times": {"this_property": ["r²SCAN single point with independent-particle optics (6 atoms, 980 k-points, 87 bands, k·p interpolation between the k-points, spin-polarised): 2.3 min on 4 vCPUs (AMD EPYC)."]}}